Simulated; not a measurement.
{"formula": "Ca2CrVO7", "space_group": "Cm", "property": "effective masses", "method": {"name": "r²SCAN+U without spin–orbit coupling or phonons, as the bare bands' conductivity masses, averaged over each edge's carriers at 300 K", "program": "The DFT code and BoltzTraP2 26.3.1"}, "notes": ["A carrier's mass is the harmonic mean over directions.", "The distance to the next band is the least at one k-point, among the states within 0.1 eV of the edge.", "A density-of-states mass is that of one band with both spins which would hold as many carriers.", "The moments are held in their order, which a real crystal may have lost at 300 K. Another order, even of nearly the same energy, can halve or double a heavy mass.", "Values are capped at 50 mₑ. A heavier mass is only rough, and the interpolation's noise can make it far too light.", "These masses can depend strongly on the U, and with the same U two codes differed by a quarter in one of our tests. Real carriers in such a crystal may hop as small polarons, which are left out.", "Coordinates of k are in the reciprocal axes of the conventional cell.", "The remaining notes are on the crystal's structure and ground state.", "r²SCAN+U can choose the wrong magnetic order, or give one to a crystal that really has none."], "caution": "Some of these results are doubtful; see the notes after them.", "values": {"electron_mass_mₑ": 3.9, "electron_masses_by_direction_mₑ": {"along c": 1.8, "normal to the bc plane": 5.1, "along b": "over 50"}, "electron_density_of_states_mass_mₑ": 4.7, "effective_density_of_conduction_states_at_300_K_per_cm3": 2.5e+20, "conduction_bottom_at": "near k = (0.46, 0, 0.01)", "distance_to_the_next_conduction_band_of_its_spin_eV": 1.15, "distance_to_the_conduction_bottom_of_the_other_spin_eV": 0.74, "hole_mass_mₑ": 4.1, "hole_masses_by_direction_mₑ": {"at 28° from the normal to the bc plane": 3.4, "along b": 4.1, "at 28° from c": 5.3}, "hole_density_of_states_mass_mₑ": 2.3, "effective_density_of_valence_states_at_300_K_per_cm3": 8.9e+19, "valence_top_at": "zone-boundary point k = (0, 1, 0)", "distance_to_the_next_valence_band_of_its_spin_eV": 1.81, "distance_to_the_valence_top_of_the_other_spin_eV": 1.9}, "structure": {"cell": {"a": 7.193, "b": 9.232, "c": 4.945, "beta": 101.69}, "sites": [["Ca", "4b", 0, 0.1969, 0], ["Cr", "2a", 0.2704, 0, 0.5883], ["V", "2a", 0.7222, 0, 0.4153], ["O", "2a", 0.1197, 0, 0.2867], ["O", "2a", 0.497, 0, 0.5041], ["O", "2a", 0.8852, 0, 0.7145], ["O", "4b", 0.2417, 0.3496, 0.2258], ["O", "4b", 0.2611, 0.1479, 0.7846]], "relaxed_in": "r²SCAN+U (U = 1 eV on Cr and 1 eV on V)", "starting_structure": "a calculated one from the Open Quantum Materials Database"}, "ground_state": {"method": "r²SCAN+U", "program": "dft", "energy_above_hull_meV_per_atom": 53, "magnetic_order": "ferromagnetic", "kind_of_order_is_decided_in_this_method": false}, "notes_on_the_results": {"notes": ["Electrons, whose edge lies at a point near k = (0.46, 0, 0.01): 1.75 mₑ along c, 5.10 normal to the bc plane and 120 along b, with a harmonic mean of 3.87. Their density-of-states mass, that of one band with both spins which would hold as many carriers as all their valleys do, is 4.66 mₑ. At the edge's own wavevector, the next band of its spin lies 1.31 eV higher. Among the states within 0.1 eV of the edge, that vertical distance falls to about 1.15 eV. The other spin's edge lies about 0.74 eV higher.", "The gap of these bands, 0.59 eV, is well under HSE06's, 2.27, but HSE06 can overstate the gaps of such compounds, so either may be the nearer.", "The real crystal may be a metal, without these band edges.", "The remaining notes are on the crystal's structure and ground state.", "The magnetic order is undecided, since the lowest states are too close to rank with confidence.", "The gap depends on the order: in r²SCAN+U and on the same k-points, another state, with opposed spins and no net moment, has a gap that is 0.23 eV wider.", "In our tests on oxides of tetravalent or pentavalent Cr, so narrow a gap in r²SCAN with a U was typically a quarter of HSE06's. So it may be several times too narrow, though the only one that we could set against measurement was too wide."], "on_the_method": {"known_error": "We have no test on magnets or on bands as narrow as its electrons' and holes', whose masses depend strongly on the functional and the U, and whose real carriers often hop as small polarons."}}, "run_times": {"this_property": ["r²SCAN+U single point with band energies, 4 runs (11 atoms, 256 k-points, spin-polarised): from 58 s (bands at 109 k-points) to 81 s (bands at 320 k-points) on 16 vCPUs, summing to 4.7 min.", "BoltzTraP2, band interpolation and Boltzmann transport (11 atoms, 2 bands, 367 irreducible k-points): 4 s on 4 vCPUs (Intel Xeon).", "Together these used 76 vCPU-minutes."]}}